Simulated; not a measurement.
{"molecule": "IO2", "what": "The cross section and rate for the ionisation of iodine dioxide by electrons, with its polarisability, in the gas", "formula": "IO2", "about": "Each species is calculated as one molecule in vacuum, in its lowest form found. Molecules are chosen to fill series, and some have never been made.", "series": ["The ions of MO2, in the gas"], "method": {"structure": "The lowest form found of the neutral, a doublet, from starts that the learned potential OrbMol-v2 proposed. It was relaxed in ωB97X-D3(BJ), in PySCF.", "cross_section": "The binary-encounter-Bethe (BEB) model of Kim and Rudd (Phys. Rev. A 50, 3954), a formula with no fitted constant, on the binding and kinetic energies of Hartree–Fock orbitals from PySCF 2.15.1. Those are in def2-TZVP. The level with the largest share (74%) of the orbital that ωB97X-D3(BJ)'s ion lacks is moved to ωB97M-V's vertical ionisation energy, as is any that lies above that, and the others keep Hartree–Fock's energies, which are often too deep. The rates depend strongly on those levels, so they're rougher than the peak. It's the total over all the ions that a collision gives, but leaves out excitation followed by autoionisation. Orbitals of like energies are listed together. Atoms beyond Ne have that basis uncontracted, and SBKJC core potentials, after Huo and Kim (Chem. Phys. Lett. 319, 576). Ionisation from those cores is left out.", "on_G₀W₀'s_levels": "The same sum, on ωB97X-D3(BJ)'s orbitals in that basis, with their binding energies from PySCF's G₀W₀ (density-fitted, by analytic continuation), and with no level moved. Each estimates a band of the photoelectron spectrum, without spin–orbit coupling, though beyond about 20 eV a real band often breaks up into satellites. Levels that DFT puts deeper than 40 eV only keep DFT's energies, and are marked so. A level's make-up is Löwdin's, in the free atoms' orbitals. Each spin has levels of its own, which only roughly stand for the ion's multiplets.", "dipole_and_polarisability": "ωB97M-V without its VV10 term, in PySCF, with all electrons in x2c-TZVPPall and diffuse functions. The polarisability is the electronic part alone, from the dipole in small static fields."}, "checks_against_measurements": ["On 13 measured peak cross sections of main-group molecules (etchants, CO2 and halides of Si, Ga, Ge and Sn), BEB on Hartree–Fock's levels is off by a mean of 1.54 Å² (20.6%), and it misses the limits that were set beforehand (20% in values, 50% in their differences, and 85% of those with the right sign). Its mean signed error is -9.8%, and its largest is 3.71 Å². Its differences between related molecules are 38% off, and 10 of the 11 that are clearly not zero have the right sign. On those 13, BEB on G₀W₀'s levels is off by 22.7%, and misses the limits too. On 7 more (alcohols, oxides of nitrogen and C2H2), which are too few to judge, the two are off by 12.5% and 20.6%, or 16.1% and 19.5% with a rough value for SiMe4.", "The rates, and the cross sections away from the peak, aren't checked.", "On 240 measured photoelectron bands up to 20 eV, of 50 small closed-shell molecules with no metal (matched in order), G₀W₀ is off by a mean of 0.24 eV (1.6%) and at most 1.0 eV, which passes the limit of 3% that was set beforehand. On 58 measured first bands of closed shells, many with heavy atoms, G₀W₀ is off by a mean of 0.15 eV (1.3%) and at most 0.5 eV, which passes the limit of 3% that was set beforehand. Radicals' aren't checked.", "On 16 measured polarisabilities (of hydrides, halides, three metallocenes and OsO4), ωB97M-V is off by a mean of 0.31 Å³ (3.6%), which passes the limit of 6% that was set beforehand, as do its trends. It had no case like this one, so this counts as unchecked."], "doubts": ["Some of these results are doubtful; see the notes after them."], "vertical_ionisation_energy_eV": {"ωB97M-V": 10.04, "PBE0-D3(BJ)": 10.02, "r²SCAN-D4": 9.95, "B2GP-PLYP-D3(BJ)": 10.55, "CCSD(T)": 10.03}, "Hartree–Fock_orbitals_[binding_eV,kinetic_eV,electrons]": [[10.8, 51.0, 1], [11.5, 39.2, 1, "moved to the ionisation energy"], [12.6, 51.4, 1], [13.2, 61.5, 1], [13.4, 54.3, 1], [13.7, 63.0, 1], [14.5, 29.4, 1], [15.5, 63.3, 1], [16.1, 50.1, 1], [16.4, 41.4, 2], [16.7, 51.3, 1], [17.5, 41.0, 1], [23.6, 38.3, 1], [25.1, 35.6, 1], [34.4, 72.3, 1], [35.8, 76.1, 1], [36.4, 56.4, 1], [37.5, 61.4, 1], [560.3, 794.7, 4]], "BEB_cross_section_Å²": {"12 eV": 0.165, "15 eV": 0.646, "20 eV": 1.97, "30 eV": 4.07, "50 eV": 5.99, "70 eV": 6.58, "100 eV": 6.61, "200 eV": 5.49, "500 eV": 3.34, "1000 eV": 2.05}, "its_peak": {"eV": 85, "Å²": 6.66}, "BEB_rate_coefficient_for_Maxwellian_electrons_m³_per_s": {"kT = 2 eV": {"value": 1e-16, "with_the_methods'_highest_and_lowest_ionisation_energies": [9.1e-17, 1.1e-16]}, "kT = 3 eV": {"value": 9.6e-16, "with_the_methods'_highest_and_lowest_ionisation_energies": [8.8e-16, 9.7e-16]}, "kT = 5 eV": {"value": 7e-15, "with_the_methods'_highest_and_lowest_ionisation_energies": [6.7e-15, 7.1e-15]}, "kT = 10 eV": {"value": 4e-14, "with_the_methods'_highest_and_lowest_ionisation_energies": [3.9e-14, 4e-14]}}, "on_G₀W₀'s_levels": {"G₀W₀_levels_[binding_eV,kinetic_eV,electrons,make-up]": [[10.0, 47.4, 1, "54% O 2p, 44% I 5p"], [10.9, 56.8, 1, "97% O 2p"], [11.5, 59.9, 2, "92% O 2p"], [11.9, 60.9, 2, "93% O 2p"], [12.5, 62.3, 1, "99% O 2p"], [13.9, 29.1, 1, "57% I 5p, 42% O 2p"], [14.9, 40.3, 2, "52% O 2p, 38% I 5p"], [14.9, 52.8, 2, "66% O 2p, 20% I 5p"], [15.1, 32.5, 1, "54% I 5p, 45% O 2p"], [21.2, 42.6, 1, "49% I 5s, 30% O 2s"], [22.0, 41.7, 1, "51% I 5s, 29% O 2s"], [29.0, 73.6, 1, "80% O 2s"], [29.7, 75.2, 1, "81% O 2s"], [31.3, 53.3, 2, "58% O 2s, 30% I 5s"], [523.6, 794.0, 4, "100% O 1s", "DFT's"]], "BEB_cross_section_Å²": {"12 eV": 0.181, "15 eV": 0.926, "20 eV": 2.61, "30 eV": 4.96, "50 eV": 7.08, "70 eV": 7.66, "100 eV": 7.62, "200 eV": 6.26, "500 eV": 3.78, "1000 eV": 2.31}, "its_peak": {"eV": 82, "Å²": 7.72}, "BEB_rate_coefficient_for_Maxwellian_electrons_m³_per_s": {"kT = 2 eV": 1.4e-16, "kT = 3 eV": 1.3e-15, "kT = 5 eV": 9.1e-15, "kT = 10 eV": 5e-14}, "agreement": "Its first level, at 10.01 eV, is within 1% of ωB97M-V's vertical ionisation energy without its spin–orbit shift. Its peak is 16% above that on Hartree–Fock's levels, and its rate at kT = 3 eV is 35% above theirs."}, "in_ωB97M-V": {"dipole_moment_D": 3.93, "mean_polarisability_Å³": 6.35}, "atoms_in_ωB97X-D3(BJ)_Å": "I 0.000 0.000 0.000; O -1.766 0.139 -0.190; O 0.553 -1.533 -0.719", "notes_on_the_results": {"doubts": ["In ωB97M-V, IO2⁺ at the neutral's structure is a mixture of spins (⟨S²⟩ is 0.56, against 0.00 for a pure singlet), and no energy is corrected for that."]}, "run_times": ["ωB97X-D3(BJ) relaxations of a neutral species, with its vibrations, and its single points in four functionals and with spin–orbit coupling, and its ions at that structure, its Hartree–Fock orbitals and its dipole in small fields, in PySCF (3 atoms): 263 s on 4 vCPUs (Intel Xeon).", "ωB97X-D3(BJ) single points of a neutral and its cation, with the neutral's Hartree–Fock orbitals and G0W0 levels, in PySCF (3 atoms): 29 s on 4 vCPUs (AMD EPYC)."]}